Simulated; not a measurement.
{"series": "dissociative adsorption, as the site's atoms change (reaction: PH₃(g) → PH₂* + H*; crystal: Si; face: (001)-2×1; cover of the other sites: H; site: the two atoms of one dimer)", "what_changes": "the site's atoms", "about": "These values are gathered from the members' own records, and the series may have further members that aren't given here. A pair of members is compared in the methods that have both. The methods disagree on it if two put it in opposite orders, each by more than any stated margin, and it's otherwise too close to tell if one is within that margin. Signs are counted likewise. A percentage is null where the mean size is within the margin. Agreement between methods doesn't show that they're right.", "quantities": [{"quantity": "the barrier from the lowest earlier minimum on the surface to the saddle, in eV", "methods_and_checks": ["Plane-wave PAW DFT on slabs in the DFT code, with no zero-point terms. A learned potential proposed the structures, r²SCAN+rVV10 converged them, and any other method is a single point on those. This sort of step missed our check against measurements. Against 3 measured activation energies of hydrides' and HCl's sticking on Si(001) and Ge(001), with zero-point terms added and the lowest of our mechanisms for each, r²SCAN+rVV10 was off by 0.33 eV on average (98% of their mean size), and too low in each. On the same structures the error was 0.26 eV (77%) in HSE06-D3(BJ), 0.21 eV (62%) in rev-vdW-DF2, 0.19 eV (57%) in RPBE. An apparent activation energy of sticking is only a rough measure of the saddle's energy from the gas. RPBE has no dispersion term, so can put a state that dispersion binds, as it does a large adsorbed molecule, far too high. The methods' agreement is therefore also counted without it. A value “on a cluster” is a hybrid's on the slab, corrected to the named method on a cluster that is cut from it, and so isn't independent of that hybrid's."], "members": [{"member": "at the two atoms of one dimer (bare Ge and bare Ge)", "r²SCAN+rVV10": 0.74, "CCSD(T) on a cluster": 0.91, "HSE06-D3(BJ)": 0.84, "rev-vdW-DF2": 0.79, "RPBE": 0.79, "ωB97M-V": 1.05}, {"member": "at the two atoms of one dimer (bare Si and bare Ge)", "r²SCAN+rVV10": 0.7, "CCSD(T) on a cluster": 0.86, "HSE06-D3(BJ)": 0.8, "rev-vdW-DF2": 0.73, "RPBE": 0.72, "ωB97M-V": 0.99}, {"member": "at the two atoms of one dimer (bare Si and bare Si)", "r²SCAN+rVV10": 0.58, "CCSD(T) on a cluster": 0.77, "HSE06-D3(BJ)": 0.64, "rev-vdW-DF2": 0.58, "RPBE": 0.56, "ωB97M-V on a cluster": 0.87}], "agreement": {"margin": 0.03, "all methods but CCSD(T) on a cluster and RPBE and ωB97M-V on a cluster": {"on_each_member's_sign": {"agree": 3, "disagree": 0}, "on_each_pair's_order": {"agree": 3, "disagree": 0}}, "all methods": {"on_each_member's_sign": {"agree": 3, "disagree": 0}, "on_each_pair's_order": {"agree": 3, "disagree": 0}}, "HSE06-D3(BJ) against r²SCAN+rVV10": {"on_each_member's_sign": {"agree": 3, "disagree": 0}, "on_each_pair's_order": {"agree": 3, "disagree": 0}, "mean_difference": 0.0867, "mean_absolute_difference_as_percent_of_the_mean_size": 12.9, "mean_absolute_difference_in_changes_between_members_as_percent_of_their_mean_size": 25.0}, "rev-vdW-DF2 against r²SCAN+rVV10": {"on_each_member's_sign": {"agree": 3, "disagree": 0}, "on_each_pair's_order": {"agree": 3, "disagree": 0}, "mean_difference": 0.0267, "mean_absolute_difference_as_percent_of_the_mean_size": 4.0, "mean_absolute_difference_in_changes_between_members_as_percent_of_their_mean_size": 31.3}, "ωB97M-V against r²SCAN+rVV10": {"on_each_member's_sign": {"agree": 2, "disagree": 0}, "on_each_pair's_order": {"agree": 1, "disagree": 0}, "mean_difference": 0.3, "mean_absolute_difference_as_percent_of_the_mean_size": 41.7, "mean_absolute_difference_in_changes_between_members_as_percent_of_their_mean_size": 50.0}, "CCSD(T) on a cluster against r²SCAN+rVV10": {"on_each_member's_sign": {"agree": 3, "disagree": 0}, "on_each_pair's_order": {"agree": 3, "disagree": 0}, "mean_difference": 0.173, "mean_absolute_difference_as_percent_of_the_mean_size": 25.7, "mean_absolute_difference_in_changes_between_members_as_percent_of_their_mean_size": 18.8}, "RPBE against r²SCAN+rVV10": {"on_each_member's_sign": {"agree": 3, "disagree": 0}, "on_each_pair's_order": {"agree": 3, "disagree": 0}, "mean_difference": 0.0167, "mean_absolute_difference_as_percent_of_the_mean_size": 4.5, "mean_absolute_difference_in_changes_between_members_as_percent_of_their_mean_size": 43.7}}}, {"quantity": "the largest rise on the whole way from the reactants to the products, any desorption included, in eV", "methods_and_checks": ["Plane-wave PAW DFT on slabs in the DFT code, with no zero-point terms. A learned potential proposed the structures, r²SCAN+rVV10 converged them, and any other method is a single point on those. This sort of step missed our check against measurements. Against 3 measured activation energies of hydrides' and HCl's sticking on Si(001) and Ge(001), with zero-point terms added and the lowest of our mechanisms for each, r²SCAN+rVV10 was off by 0.33 eV on average (98% of their mean size), and too low in each. On the same structures the error was 0.26 eV (77%) in HSE06-D3(BJ), 0.21 eV (62%) in rev-vdW-DF2, 0.19 eV (57%) in RPBE. An apparent activation energy of sticking is only a rough measure of the saddle's energy from the gas. RPBE has no dispersion term, so can put a state that dispersion binds, as it does a large adsorbed molecule, far too high. The methods' agreement is therefore also counted without it. A value “on a cluster” is a hybrid's on the slab, corrected to the named method on a cluster that is cut from it, and so isn't independent of that hybrid's."], "members": [{"member": "at the two atoms of one dimer (bare Ge and bare Ge)", "r²SCAN+rVV10": 0.74, "CCSD(T) on a cluster": 0.91, "HSE06-D3(BJ)": 0.84, "rev-vdW-DF2": 0.79, "RPBE": 0.79, "ωB97M-V": 1.05}, {"member": "at the two atoms of one dimer (bare Si and bare Ge)", "r²SCAN+rVV10": 0.7, "CCSD(T) on a cluster": 0.86, "HSE06-D3(BJ)": 0.8, "rev-vdW-DF2": 0.73, "RPBE": 0.72, "ωB97M-V": 0.99}, {"member": "at the two atoms of one dimer (bare Si and bare Si)", "r²SCAN+rVV10": 0.58, "CCSD(T) on a cluster": 0.77, "HSE06-D3(BJ)": 0.64, "rev-vdW-DF2": 0.58, "RPBE": 0.56, "ωB97M-V on a cluster": 0.87}], "agreement": {"margin": 0.03, "all methods but CCSD(T) on a cluster and RPBE and ωB97M-V on a cluster": {"on_each_member's_sign": {"agree": 3, "disagree": 0}, "on_each_pair's_order": {"agree": 3, "disagree": 0}}, "all methods": {"on_each_member's_sign": {"agree": 3, "disagree": 0}, "on_each_pair's_order": {"agree": 3, "disagree": 0}}, "HSE06-D3(BJ) against r²SCAN+rVV10": {"on_each_member's_sign": {"agree": 3, "disagree": 0}, "on_each_pair's_order": {"agree": 3, "disagree": 0}, "mean_difference": 0.0867, "mean_absolute_difference_as_percent_of_the_mean_size": 12.9, "mean_absolute_difference_in_changes_between_members_as_percent_of_their_mean_size": 25.0}, "rev-vdW-DF2 against r²SCAN+rVV10": {"on_each_member's_sign": {"agree": 3, "disagree": 0}, "on_each_pair's_order": {"agree": 3, "disagree": 0}, "mean_difference": 0.0267, "mean_absolute_difference_as_percent_of_the_mean_size": 4.0, "mean_absolute_difference_in_changes_between_members_as_percent_of_their_mean_size": 31.3}, "ωB97M-V against r²SCAN+rVV10": {"on_each_member's_sign": {"agree": 2, "disagree": 0}, "on_each_pair's_order": {"agree": 1, "disagree": 0}, "mean_difference": 0.3, "mean_absolute_difference_as_percent_of_the_mean_size": 41.7, "mean_absolute_difference_in_changes_between_members_as_percent_of_their_mean_size": 50.0}, "CCSD(T) on a cluster against r²SCAN+rVV10": {"on_each_member's_sign": {"agree": 3, "disagree": 0}, "on_each_pair's_order": {"agree": 3, "disagree": 0}, "mean_difference": 0.173, "mean_absolute_difference_as_percent_of_the_mean_size": 25.7, "mean_absolute_difference_in_changes_between_members_as_percent_of_their_mean_size": 18.8}, "RPBE against r²SCAN+rVV10": {"on_each_member's_sign": {"agree": 3, "disagree": 0}, "on_each_pair's_order": {"agree": 3, "disagree": 0}, "mean_difference": 0.0167, "mean_absolute_difference_as_percent_of_the_mean_size": 4.5, "mean_absolute_difference_in_changes_between_members_as_percent_of_their_mean_size": 43.7}}}, {"quantity": "the saddle's energy from the gas, in eV", "methods_and_checks": ["Plane-wave PAW DFT on slabs in the DFT code, with no zero-point terms. A learned potential proposed the structures, r²SCAN+rVV10 converged them, and any other method is a single point on those. This sort of step missed our check against measurements. Against 3 measured activation energies of hydrides' and HCl's sticking on Si(001) and Ge(001), with zero-point terms added and the lowest of our mechanisms for each, r²SCAN+rVV10 was off by 0.33 eV on average (98% of their mean size), and too low in each. On the same structures the error was 0.26 eV (77%) in HSE06-D3(BJ), 0.21 eV (62%) in rev-vdW-DF2, 0.19 eV (57%) in RPBE. An apparent activation energy of sticking is only a rough measure of the saddle's energy from the gas. RPBE has no dispersion term, so can put a state that dispersion binds, as it does a large adsorbed molecule, far too high. The methods' agreement is therefore also counted without it. A value “on a cluster” is a hybrid's on the slab, corrected to the named method on a cluster that is cut from it, and so isn't independent of that hybrid's."], "members": [{"member": "at the two atoms of one dimer (bare Ge and bare Ge)", "r²SCAN+rVV10": -0.24, "CCSD(T) on a cluster": -0.04, "HSE06-D3(BJ)": -0.26, "rev-vdW-DF2": -0.07, "RPBE": 0.36, "ωB97M-V": 0.07}, {"member": "at the two atoms of one dimer (bare Si and bare Ge)", "r²SCAN+rVV10": -0.48, "CCSD(T) on a cluster": -0.26, "HSE06-D3(BJ)": -0.51, "rev-vdW-DF2": -0.33, "RPBE": 0.08, "ωB97M-V": -0.17}, {"member": "at the two atoms of one dimer (bare Si and bare Si)", "r²SCAN+rVV10": -0.51, "CCSD(T) on a cluster": -0.26, "HSE06-D3(BJ)": -0.59, "rev-vdW-DF2": -0.41, "RPBE": -0.02, "ωB97M-V on a cluster": -0.23}], "agreement": {"margin": 0.03, "all methods but CCSD(T) on a cluster and RPBE and ωB97M-V on a cluster": {"on_each_member's_sign": {"agree": 2, "disagree": 1}, "on_each_pair's_order": {"agree": 2, "disagree": 0, "too_close_to_tell": 1}}, "all methods": {"on_each_member's_sign": {"agree": 0, "disagree": 2, "too_close_to_tell": 1}, "on_each_pair's_order": {"agree": 2, "disagree": 0, "too_close_to_tell": 1}}, "HSE06-D3(BJ) against r²SCAN+rVV10": {"on_each_member's_sign": {"agree": 3, "disagree": 0}, "on_each_pair's_order": {"agree": 2, "disagree": 0, "too_close_to_tell": 1}, "mean_difference": -0.0433, "mean_absolute_difference_as_percent_of_the_mean_size": 10.6, "mean_absolute_difference_in_changes_between_members_as_percent_of_their_mean_size": 22.2}, "rev-vdW-DF2 against r²SCAN+rVV10": {"on_each_member's_sign": {"agree": 3, "disagree": 0}, "on_each_pair's_order": {"agree": 2, "disagree": 0, "too_close_to_tell": 1}, "mean_difference": 0.14, "mean_absolute_difference_as_percent_of_the_mean_size": 34.1, "mean_absolute_difference_in_changes_between_members_as_percent_of_their_mean_size": 25.9}, "ωB97M-V against r²SCAN+rVV10": {"on_each_member's_sign": {"agree": 1, "disagree": 1}, "on_each_pair's_order": {"agree": 1, "disagree": 0}, "mean_difference": 0.31, "mean_absolute_difference_as_percent_of_the_mean_size": 86.1, "mean_absolute_difference_in_changes_between_members_as_percent_of_their_mean_size": 0.0}, "CCSD(T) on a cluster against r²SCAN+rVV10": {"on_each_member's_sign": {"agree": 3, "disagree": 0}, "on_each_pair's_order": {"agree": 2, "disagree": 0, "too_close_to_tell": 1}, "mean_difference": 0.223, "mean_absolute_difference_as_percent_of_the_mean_size": 54.5, "mean_absolute_difference_in_changes_between_members_as_percent_of_their_mean_size": 18.5}, "RPBE against r²SCAN+rVV10": {"on_each_member's_sign": {"agree": 0, "disagree": 2, "too_close_to_tell": 1}, "on_each_pair's_order": {"agree": 2, "disagree": 0, "too_close_to_tell": 1}, "mean_difference": 0.55, "mean_absolute_difference_as_percent_of_the_mean_size": 134.1, "mean_absolute_difference_in_changes_between_members_as_percent_of_their_mean_size": 40.7}}}, {"quantity": "the adsorption energy, in eV", "methods_and_checks": ["Plane-wave PAW DFT on slabs in the DFT code, with no zero-point terms. A learned potential proposed the structures, r²SCAN+rVV10 converged them, and any other method is a single point on those. This sort of step missed our check against measurements. Against 3 measured activation energies of hydrides' and HCl's sticking on Si(001) and Ge(001), with zero-point terms added and the lowest of our mechanisms for each, r²SCAN+rVV10 was off by 0.33 eV on average (98% of their mean size), and too low in each. On the same structures the error was 0.26 eV (77%) in HSE06-D3(BJ), 0.21 eV (62%) in rev-vdW-DF2, 0.19 eV (57%) in RPBE. An apparent activation energy of sticking is only a rough measure of the saddle's energy from the gas. RPBE has no dispersion term, so can put a state that dispersion binds, as it does a large adsorbed molecule, far too high. The methods' agreement is therefore also counted without it. A value “on a cluster” is a hybrid's on the slab, corrected to the named method on a cluster that is cut from it, and so isn't independent of that hybrid's."], "members": [{"member": "at the two atoms of one dimer (bare Ge and bare Ge)", "r²SCAN+rVV10": -0.98, "CCSD(T) on a cluster": -0.96, "HSE06-D3(BJ)": -1.1, "rev-vdW-DF2": -0.85, "RPBE": -0.43, "ωB97M-V": -0.98}, {"member": "at the two atoms of one dimer (bare Si and bare Ge)", "r²SCAN+rVV10": -1.18, "CCSD(T) on a cluster": -1.13, "HSE06-D3(BJ)": -1.3, "rev-vdW-DF2": -1.06, "RPBE": -0.63, "ωB97M-V": -1.16}, {"member": "at the two atoms of one dimer (bare Si and bare Si)", "r²SCAN+rVV10": -1.09, "CCSD(T) on a cluster": -1.03, "HSE06-D3(BJ)": -1.23, "rev-vdW-DF2": -0.98, "RPBE": -0.58, "ωB97M-V on a cluster": -1.1}], "agreement": {"margin": 0.03, "all methods but CCSD(T) on a cluster and RPBE and ωB97M-V on a cluster": {"on_each_member's_sign": {"agree": 3, "disagree": 0}, "on_each_pair's_order": {"agree": 3, "disagree": 0}}, "all methods": {"on_each_member's_sign": {"agree": 3, "disagree": 0}, "on_each_pair's_order": {"agree": 3, "disagree": 0}}, "HSE06-D3(BJ) against r²SCAN+rVV10": {"on_each_member's_sign": {"agree": 3, "disagree": 0}, "on_each_pair's_order": {"agree": 3, "disagree": 0}, "mean_difference": -0.127, "mean_absolute_difference_as_percent_of_the_mean_size": 11.7, "mean_absolute_difference_in_changes_between_members_as_percent_of_their_mean_size": 10.0}, "rev-vdW-DF2 against r²SCAN+rVV10": {"on_each_member's_sign": {"agree": 3, "disagree": 0}, "on_each_pair's_order": {"agree": 3, "disagree": 0}, "mean_difference": 0.12, "mean_absolute_difference_as_percent_of_the_mean_size": 11.1, "mean_absolute_difference_in_changes_between_members_as_percent_of_their_mean_size": 10.0}, "ωB97M-V against r²SCAN+rVV10": {"on_each_member's_sign": {"agree": 2, "disagree": 0}, "on_each_pair's_order": {"agree": 1, "disagree": 0}, "mean_difference": 0.01, "mean_absolute_difference_as_percent_of_the_mean_size": 0.9, "mean_absolute_difference_in_changes_between_members_as_percent_of_their_mean_size": 10.0}, "CCSD(T) on a cluster against r²SCAN+rVV10": {"on_each_member's_sign": {"agree": 3, "disagree": 0}, "on_each_pair's_order": {"agree": 3, "disagree": 0}, "mean_difference": 0.0433, "mean_absolute_difference_as_percent_of_the_mean_size": 4.0, "mean_absolute_difference_in_changes_between_members_as_percent_of_their_mean_size": 20.0}, "RPBE against r²SCAN+rVV10": {"on_each_member's_sign": {"agree": 3, "disagree": 0}, "on_each_pair's_order": {"agree": 3, "disagree": 0}, "mean_difference": 0.537, "mean_absolute_difference_as_percent_of_the_mean_size": 49.5, "mean_absolute_difference_in_changes_between_members_as_percent_of_their_mean_size": 20.0}}}, {"quantity": "the reaction energy, in eV", "methods_and_checks": ["Plane-wave PAW DFT on slabs in the DFT code, with no zero-point terms. A learned potential proposed the structures, r²SCAN+rVV10 converged them, and any other method is a single point on those. This sort of step missed our check against measurements. Against 3 measured activation energies of hydrides' and HCl's sticking on Si(001) and Ge(001), with zero-point terms added and the lowest of our mechanisms for each, r²SCAN+rVV10 was off by 0.33 eV on average (98% of their mean size), and too low in each. On the same structures the error was 0.26 eV (77%) in HSE06-D3(BJ), 0.21 eV (62%) in rev-vdW-DF2, 0.19 eV (57%) in RPBE. An apparent activation energy of sticking is only a rough measure of the saddle's energy from the gas. RPBE has no dispersion term, so can put a state that dispersion binds, as it does a large adsorbed molecule, far too high. The methods' agreement is therefore also counted without it. A value “on a cluster” is a hybrid's on the slab, corrected to the named method on a cluster that is cut from it, and so isn't independent of that hybrid's."], "members": [{"member": "at the two atoms of one dimer (bare Ge and bare Ge)", "r²SCAN+rVV10": -1.84, "CCSD(T) on a cluster": -1.9, "HSE06-D3(BJ)": -1.92, "rev-vdW-DF2": -1.53, "RPBE": -1.15, "ωB97M-V": -1.93}, {"member": "at the two atoms of one dimer (bare Si and bare Ge)", "r²SCAN+rVV10": -2.12, "CCSD(T) on a cluster": -2.17, "HSE06-D3(BJ)": -2.19, "rev-vdW-DF2": -1.83, "RPBE": -1.45, "ωB97M-V": -2.2}, {"member": "at the two atoms of one dimer (bare Si and bare Si)", "r²SCAN+rVV10": -2.5, "CCSD(T) on a cluster": -2.47, "HSE06-D3(BJ)": -2.55, "rev-vdW-DF2": -2.28, "RPBE": -1.91, "ωB97M-V on a cluster": -2.54}], "agreement": {"margin": 0.03, "all methods but CCSD(T) on a cluster and RPBE and ωB97M-V on a cluster": {"on_each_member's_sign": {"agree": 3, "disagree": 0}, "on_each_pair's_order": {"agree": 3, "disagree": 0}}, "all methods": {"on_each_member's_sign": {"agree": 3, "disagree": 0}, "on_each_pair's_order": {"agree": 3, "disagree": 0}}, "HSE06-D3(BJ) against r²SCAN+rVV10": {"on_each_member's_sign": {"agree": 3, "disagree": 0}, "on_each_pair's_order": {"agree": 3, "disagree": 0}, "mean_difference": -0.0667, "mean_absolute_difference_as_percent_of_the_mean_size": 3.1, "mean_absolute_difference_in_changes_between_members_as_percent_of_their_mean_size": 4.5}, "rev-vdW-DF2 against r²SCAN+rVV10": {"on_each_member's_sign": {"agree": 3, "disagree": 0}, "on_each_pair's_order": {"agree": 3, "disagree": 0}, "mean_difference": 0.273, "mean_absolute_difference_as_percent_of_the_mean_size": 12.7, "mean_absolute_difference_in_changes_between_members_as_percent_of_their_mean_size": 13.6}, "ωB97M-V against r²SCAN+rVV10": {"on_each_member's_sign": {"agree": 2, "disagree": 0}, "on_each_pair's_order": {"agree": 1, "disagree": 0}, "mean_difference": -0.085, "mean_absolute_difference_as_percent_of_the_mean_size": 4.3, "mean_absolute_difference_in_changes_between_members_as_percent_of_their_mean_size": 3.6}, "CCSD(T) on a cluster against r²SCAN+rVV10": {"on_each_member's_sign": {"agree": 3, "disagree": 0}, "on_each_pair's_order": {"agree": 3, "disagree": 0}, "mean_difference": -0.0267, "mean_absolute_difference_as_percent_of_the_mean_size": 2.2, "mean_absolute_difference_in_changes_between_members_as_percent_of_their_mean_size": 13.6}, "RPBE against r²SCAN+rVV10": {"on_each_member's_sign": {"agree": 3, "disagree": 0}, "on_each_pair's_order": {"agree": 3, "disagree": 0}, "mean_difference": 0.65, "mean_absolute_difference_as_percent_of_the_mean_size": 30.2, "mean_absolute_difference_in_changes_between_members_as_percent_of_their_mean_size": 15.2}}}]}